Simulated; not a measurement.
{"series": "dissociative adsorption, as the face changes (reaction: In(CH₃)₃(g) → In(CH₃)₂* + CH₃*; crystal: Si; cover of the other sites: H)", "what_changes": "the face", "about": "These values are gathered from the members' own records, and the series may have further members that aren't given here. A pair of members is compared in the methods that have both. The methods disagree on it if two put it in opposite orders, each by more than any stated margin, and it's otherwise too close to tell if one is within that margin. Signs are counted likewise. A percentage is null where the mean size is within the margin. Agreement between methods doesn't show that they're right.", "quantities": [{"quantity": "the adsorption energy, in eV", "methods_and_checks": [{"for": ["(001)-2×1 with rebonded SB steps, at two neighbouring rebonded atoms at a step's foot (bare Si and bare Si)"], "about": "Plane-wave PAW DFT on slabs in the DFT code, with no zero-point terms. A learned potential proposed the structures, r²SCAN+rVV10 converged them, and any other method is a single point on those. This sort of step missed our check against measurements. Against 3 measured activation energies of hydrides' and HCl's sticking on Si(001) and Ge(001), with zero-point terms added and the lowest of our mechanisms for each, r²SCAN+rVV10 was off by 0.33 eV on average (98% of their mean size), and too low in each. On the same structures the error was 0.26 eV (77%) in HSE06-D3(BJ), 0.21 eV (62%) in rev-vdW-DF2, 0.19 eV (57%) in RPBE. An apparent activation energy of sticking is only a rough measure of the saddle's energy from the gas. RPBE has no dispersion term, so can put a state that dispersion binds, as it does a large adsorbed molecule, far too high. The methods' agreement is therefore also counted without it."}, {"for": ["(110), at two bonded surface atoms (bare Si and bare Si)"], "about": "Plane-wave PAW DFT on slabs in the DFT code, with no zero-point terms. A learned potential proposed the structures, r²SCAN+rVV10 converged them, and any other method is a single point on those. This sort of step missed our check against measurements. Against 3 measured activation energies of hydrides' and HCl's sticking on Si(001) and Ge(001), with zero-point terms added and the lowest of our mechanisms for each, r²SCAN+rVV10 was off by 0.33 eV on average (98% of their mean size), and too low in each. On the same structures the error was 0.26 eV (77%) in HSE06-D3(BJ), 0.21 eV (62%) in rev-vdW-DF2, 0.19 eV (57%) in RPBE. An apparent activation energy of sticking is only a rough measure of the saddle's energy from the gas. RPBE has no dispersion term, so can put a state that dispersion binds, as it does a large adsorbed molecule, far too high. The methods' agreement is therefore also counted without it. A value “on a cluster” is a hybrid's on the slab, corrected to the named method on a cluster that is cut from it, and so isn't independent of that hybrid's."}], "members": [{"member": "(001)-2×1 with rebonded SB steps, at two neighbouring rebonded atoms at a step's foot (bare Si and bare Si)", "note": "Its own record lists a doubt.", "r²SCAN+rVV10": -0.81, "HSE06-D3(BJ)": -0.88, "rev-vdW-DF2": -0.82, "RPBE": 0.11}, {"member": "(110), at two bonded surface atoms (bare Si and bare Si)", "r²SCAN+rVV10": -0.83, "CCSD(T) on a cluster": -0.83, "HSE06-D3(BJ)": -0.9, "rev-vdW-DF2": -0.74, "RPBE": 0.06, "ωB97M-V on a cluster": -0.87}], "agreement": {"margin": 0.03, "all methods but RPBE and CCSD(T) on a cluster and ωB97M-V on a cluster": {"on_each_member's_sign": {"agree": 2, "disagree": 0}, "on_each_pair's_order": {"agree": 0, "disagree": 0, "too_close_to_tell": 1}}, "all methods": {"on_each_member's_sign": {"agree": 0, "disagree": 2}, "on_each_pair's_order": {"agree": 0, "disagree": 1}}, "HSE06-D3(BJ) against r²SCAN+rVV10": {"on_each_member's_sign": {"agree": 2, "disagree": 0}, "on_each_pair's_order": {"agree": 0, "disagree": 0, "too_close_to_tell": 1}, "mean_difference": -0.07, "mean_absolute_difference_as_percent_of_the_mean_size": 8.5, "mean_absolute_difference_in_changes_between_members_as_percent_of_their_mean_size": null}, "rev-vdW-DF2 against r²SCAN+rVV10": {"on_each_member's_sign": {"agree": 2, "disagree": 0}, "on_each_pair's_order": {"agree": 0, "disagree": 0, "too_close_to_tell": 1}, "mean_difference": 0.04, "mean_absolute_difference_as_percent_of_the_mean_size": 6.1, "mean_absolute_difference_in_changes_between_members_as_percent_of_their_mean_size": null}, "RPBE against r²SCAN+rVV10": {"on_each_member's_sign": {"agree": 0, "disagree": 2}, "on_each_pair's_order": {"agree": 0, "disagree": 0, "too_close_to_tell": 1}, "mean_difference": 0.905, "mean_absolute_difference_as_percent_of_the_mean_size": 110.4, "mean_absolute_difference_in_changes_between_members_as_percent_of_their_mean_size": null}}}, {"quantity": "the reaction energy, in eV", "methods_and_checks": [{"for": ["(001)-2×1 with rebonded SB steps, at two neighbouring rebonded atoms at a step's foot (bare Si and bare Si)"], "about": "Plane-wave PAW DFT on slabs in the DFT code, with no zero-point terms. A learned potential proposed the structures, r²SCAN+rVV10 converged them, and any other method is a single point on those. This sort of step missed our check against measurements. Against 3 measured activation energies of hydrides' and HCl's sticking on Si(001) and Ge(001), with zero-point terms added and the lowest of our mechanisms for each, r²SCAN+rVV10 was off by 0.33 eV on average (98% of their mean size), and too low in each. On the same structures the error was 0.26 eV (77%) in HSE06-D3(BJ), 0.21 eV (62%) in rev-vdW-DF2, 0.19 eV (57%) in RPBE. An apparent activation energy of sticking is only a rough measure of the saddle's energy from the gas. RPBE has no dispersion term, so can put a state that dispersion binds, as it does a large adsorbed molecule, far too high. The methods' agreement is therefore also counted without it."}, {"for": ["(110), at two bonded surface atoms (bare Si and bare Si)"], "about": "Plane-wave PAW DFT on slabs in the DFT code, with no zero-point terms. A learned potential proposed the structures, r²SCAN+rVV10 converged them, and any other method is a single point on those. This sort of step missed our check against measurements. Against 3 measured activation energies of hydrides' and HCl's sticking on Si(001) and Ge(001), with zero-point terms added and the lowest of our mechanisms for each, r²SCAN+rVV10 was off by 0.33 eV on average (98% of their mean size), and too low in each. On the same structures the error was 0.26 eV (77%) in HSE06-D3(BJ), 0.21 eV (62%) in rev-vdW-DF2, 0.19 eV (57%) in RPBE. An apparent activation energy of sticking is only a rough measure of the saddle's energy from the gas. RPBE has no dispersion term, so can put a state that dispersion binds, as it does a large adsorbed molecule, far too high. The methods' agreement is therefore also counted without it. A value “on a cluster” is a hybrid's on the slab, corrected to the named method on a cluster that is cut from it, and so isn't independent of that hybrid's."}], "members": [{"member": "(001)-2×1 with rebonded SB steps, at two neighbouring rebonded atoms at a step's foot (bare Si and bare Si)", "note": "Its own record lists a doubt.", "r²SCAN+rVV10": -3.29, "HSE06-D3(BJ)": -3.45, "rev-vdW-DF2": -3.22, "RPBE": -2.46}, {"member": "(110), at two bonded surface atoms (bare Si and bare Si)", "r²SCAN+rVV10": -3.27, "CCSD(T) on a cluster": -3.3, "HSE06-D3(BJ)": -3.38, "rev-vdW-DF2": -2.98, "RPBE": -2.04, "ωB97M-V on a cluster": -3.29}], "agreement": {"margin": 0.03, "all methods but RPBE and CCSD(T) on a cluster and ωB97M-V on a cluster": {"on_each_member's_sign": {"agree": 2, "disagree": 0}, "on_each_pair's_order": {"agree": 0, "disagree": 0, "too_close_to_tell": 1}}, "all methods": {"on_each_member's_sign": {"agree": 2, "disagree": 0}, "on_each_pair's_order": {"agree": 0, "disagree": 0, "too_close_to_tell": 1}}, "HSE06-D3(BJ) against r²SCAN+rVV10": {"on_each_member's_sign": {"agree": 2, "disagree": 0}, "on_each_pair's_order": {"agree": 0, "disagree": 0, "too_close_to_tell": 1}, "mean_difference": -0.135, "mean_absolute_difference_as_percent_of_the_mean_size": 4.1, "mean_absolute_difference_in_changes_between_members_as_percent_of_their_mean_size": null}, "rev-vdW-DF2 against r²SCAN+rVV10": {"on_each_member's_sign": {"agree": 2, "disagree": 0}, "on_each_pair's_order": {"agree": 0, "disagree": 0, "too_close_to_tell": 1}, "mean_difference": 0.18, "mean_absolute_difference_as_percent_of_the_mean_size": 5.5, "mean_absolute_difference_in_changes_between_members_as_percent_of_their_mean_size": null}, "RPBE against r²SCAN+rVV10": {"on_each_member's_sign": {"agree": 2, "disagree": 0}, "on_each_pair's_order": {"agree": 0, "disagree": 0, "too_close_to_tell": 1}, "mean_difference": 1.03, "mean_absolute_difference_as_percent_of_the_mean_size": 31.4, "mean_absolute_difference_in_changes_between_members_as_percent_of_their_mean_size": null}}}]}